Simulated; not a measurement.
{"formula": "La2Sn", "space_group": "Pnma", "property": "relaxed structure and formation energy", "method": {"name": "r²SCAN", "program": "dft", "known_error": "On alloys and other crystals with few anions or none in our tests, it missed measured formation enthalpies by 0.05 eV per atom and volumes by 1.5% on average. Its competing phases and elements may have used any of our builds. Put on one zero, their energies agreed within 0.13 meV per atom in nine of ten, but about one magnetic run in fifty ended in another state."}, "notes": ["A learned potential took the relaxation's first steps, and DFT finished it. No distortion of lower symmetry was looked for, except any that an order of spins or orbitals brings, so the crystal may be unstable against one.", "The values with spin–orbit coupling rest on a further run, with no atom moved. All the others leave it out.", "The hull is built from a list of measured and predicted phases of these elements, in the same method. Most of those were relaxed by a learned potential and then loosely by DFT, which in a few left the potential's cell as it was.", "The states at the Fermi level are averaged over about 0.1 eV.", "A label such as La1 counts that element's sites, in the structure's order.", "The formation energy is relative to double hcp La and grey Sn.", "Our list of phases has no other structure of this formula, so none was compared.", "r²SCAN puts grey tin, the reference for Sn, about 0.1 eV per atom too far below white tin, the metal (against the real difference in Mehl et al., arXiv:2010.07168). So a metal's formation energy can be about 0.1 eV too high for each Sn atom, as our fit to measured intermetallics also finds, with a wide scatter. That changes its energy above the hull only where elemental Sn is a competing phase."], "values": {"formation_energy_eV_per_atom": -0.739, "energy_above_hull_meV_per_atom": 1, "cohesive_energy_eV_per_atom": 4.45, "band_gap_eV": 0.0, "states_at_fermi_level_per_eV_per_atom": 0.74, "unenhanced_sommerfeld_coefficient_mJ_per_K2_per_mol_of_atoms": 1.75, "density_g_per_cm3": 6.73, "volume_Å3_per_atom": 32.61, "magnetic_order": "none", "formation_energy_with_spin_orbit_eV_per_atom": -0.74, "band_gap_with_spin_orbit_eV": 0.0, "states_at_fermi_level_with_spin_orbit_per_eV_per_atom": 0.74, "dimensions_of_bonding": 3, "is_polar": false, "nearest_neighbours_Å": {"La–Sn": 3.34}, "neighbours": {"La1": "5 Sn (2 at 3.35, 2 at 3.52 and 1 at 3.58 Å) and 8 La at 3.43 to 4.12 Å", "La2": "5 Sn at 3.34 to 3.82 Å and 8 La at 3.43 to 4.12 Å", "Sn": "10 La at 3.34 to 3.82 Å"}, "lowest_mixture_of_other_formulas": [{"formula": "La5Sn3", "space_group": "P6_3/mcm", "share_of_atoms": 0.667, "formation_energy_eV_per_atom": -0.832, "structure_is_from": "the Materials Project"}, {"formula": "La3Sn", "space_group": "Pm-3m", "share_of_atoms": 0.333, "formation_energy_eV_per_atom": -0.556, "structure_is_from": "the Materials Project"}], "energy_above_that_mixture_meV_per_atom": 1}, "structure": {"cell": {"a": 7.149, "b": 5.088, "c": 10.76}, "sites": [["La", "4c", 0.0889, 0.25, 0.1988], ["La", "4c", 0.1721, 0.25, 0.5556], ["Sn", "4c", 0.1964, 0.25, 0.8741]], "relaxed_in": "r²SCAN", "before_relaxation": {"source": "a calculated one from the Alexandria database", "space_group": "Pnma", "cell": {"a": 7.085, "b": 5.117, "c": 10.694}, "sites": [["La", "4c", 0.0875, 0.25, 0.2009], ["La", "4c", 0.1734, 0.25, 0.5567], ["Sn", "4c", 0.1954, 0.25, 0.876]]}}, "notes_on_the_results": {"notes": ["The relaxed crystal is itself among the listed phases, one from Alexandria.", "No lower state came from starting with parallel or opposed spins."]}, "run_times": {"relaxation_and_ground_state": ["The learned potential PET-MAD, first guess at the structure, which DFT may not use (12 atoms): 12 s on 4 vCPUs (AMD EPYC).", "r²SCAN single point, 5 runs (12 atoms): from 17 s (120 k-points, light settings) to 35 s (36 k-points, spin-polarised) on 4 vCPUs (AMD EPYC), summing to 2.1 min.", "r²SCAN single point, 8 runs (spin-polarised, light settings): from 16 s (12 atoms, 120 k-points) to 39 s (24 atoms, 64 k-points) on 16 vCPUs (AMD EPYC), summing to 3.1 min.", "r²SCAN relaxation (12 atoms, 108 k-points, 7 steps): 21 s on 16 vCPUs (AMD EPYC).", "r²SCAN single point with band energies (12 atoms, 120 k-points, bands at 138 k-points): 22 s on 16 vCPUs (AMD EPYC).", "r²SCAN single point with density of states (12 atoms, 64 k-points, 512-point k-mesh for the density of states): 13 s on 16 vCPUs (AMD EPYC).", "r²SCAN+SOC single point with density of states (12 atoms, 64 k-points, 512-point k-mesh for the density of states): 60 s on 16 vCPUs (AMD EPYC).", "Together these used 90 vCPU-minutes."]}}